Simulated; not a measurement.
{"material": "amorphous Si₇₄C₂₆ at 2.414 g/cm³", "nominal_atomic_percent": {"C": 26.0, "Si": 74.0}, "how_its_cells_were_made": "Learned potentials (NEPs) cooled 6 melts of about 100 atoms (starting temperature 2900 to 3700 K) at 6.6 to 28 K/ps, at the stated density. Of several coolings of each, the amorphous one of lowest energy was annealed by the learned potential PET-MAD. The amorphous ones were 6 from the NEP fitted to PBEsol. VASP, in r²SCAN+rVV10 without spin, then relaxed each glass's atoms at 0 K. Springs hindered gas molecules from forming while it was hot. The density is an input. So fast a quench leaves far more dangling bonds than a real film has, and the composition may really crystallise or unmix.", "cell": "Number 6 of 6. One cell's values scatter about the glass's.", "atoms_in_the_cell": {"C": 26, "Si": 74}, "structure": {"method": "A learned potential's quench, last relaxed in r²SCAN+rVV10 by our DFT code.", "cubic_cell_side_angstrom": 11.803, "positions_angstrom": {"C": [[3.35, 0.32, 3.02], [10.92, 10.53, 3.78], [11.19, 7.32, 3.63], [8.36, 9.07, 3.28], [2.72, 8.43, 10.32], [9.65, 8.64, 5.88], [3.77, 1.98, 7.15], [8.46, 11.52, 5.57], [4.98, 9.02, 8.24], [6.46, 11.36, 3.16], [2.35, 10.92, 8.11], [10.14, 11.15, 10.29], [8.62, 1.15, 8.49], [4.21, 11.07, 5.47], [6.61, 9.17, 5.69], [8.14, 9.82, 8.2], [0.67, 8.88, 6.13], [5.22, 2.23, 4.35], [6.04, 11.51, 7.73], [11.34, 6.12, 6.68], [10.81, 11.09, 7.23], [2.13, 9.18, 3.5], [1.55, 0.01, 5.6], [10.84, 8.45, 8.78], [3.74, 4.84, 5.23], [2.06, 2.78, 4.52]], "Si": [[10.17, 4.36, 3.37], [6.88, 6.13, 9.4], [6.42, 10.07, 9.06], [10.65, 2.68, 6.31], [4.97, 7.08, 8.35], [1.92, 5.93, 1.82], [7.86, 11.5, 7.4], [6.76, 8.24, 2.62], [11.32, 6.04, 2.06], [4.46, 3.25, 10.79], [3.87, 11.51, 1.3], [7.27, 2.34, 8.83], [3.08, 0.2, 6.68], [10.03, 10.49, 5.57], [3.59, 5.26, 0.12], [5.81, 10.14, 1.63], [1.33, 5.69, 7.1], [11.32, 4.42, 10.0], [3.77, 2.93, 5.39], [10.49, 6.09, 11.52], [4.98, 0.37, 4.04], [2.59, 2.09, 2.77], [9.97, 10.05, 8.7], [5.59, 7.93, 4.7], [0.35, 8.96, 4.17], [8.21, 6.06, 7.51], [1.95, 11.33, 11.75], [9.4, 7.77, 4.21], [11.04, 7.96, 7.02], [0.77, 1.27, 1.21], [8.06, 8.51, 6.83], [2.27, 8.33, 1.7], [7.05, 4.9, 5.8], [11.55, 5.78, 4.8], [2.23, 7.91, 6.66], [5.33, 10.12, 6.64], [0.7, 1.59, 5.02], [1.82, 4.59, 5.1], [5.01, 6.0, 6.07], [9.6, 9.89, 11.67], [11.57, 0.63, 9.86], [5.06, 5.2, 1.97], [4.05, 8.46, 0.02], [10.3, 4.85, 7.62], [3.52, 5.86, 3.6], [8.28, 5.66, 3.87], [4.85, 2.92, 2.54], [3.12, 9.22, 8.59], [7.11, 10.2, 11.4], [0.8, 10.63, 6.88], [3.28, 8.04, 4.53], [10.94, 8.19, 10.57], [9.51, 10.27, 2.38], [8.08, 5.72, 11.44], [7.97, 0.38, 2.21], [9.1, 0.94, 10.39], [7.44, 10.34, 4.44], [7.26, 0.71, 0.0], [2.65, 10.92, 4.26], [3.2, 6.59, 9.97], [9.54, 1.98, 3.04], [11.41, 0.55, 3.22], [11.01, 2.35, 11.26], [7.15, 6.12, 1.8], [6.74, 4.0, 10.35], [5.15, 1.61, 0.56], [6.68, 2.56, 5.56], [10.48, 1.05, 7.87], [3.02, 2.57, 8.9], [1.26, 9.0, 11.45], [5.6, 1.51, 7.48], [8.77, 1.58, 5.18], [1.76, 4.73, 9.18], [2.04, 0.35, 9.53]]}}, "density": {"method": "It's an input.", "g_per_cm3": 2.41}, "pressure": {"method": "The static pressure at that density, in r²SCAN+rVV10 by our DFT code.", "known_error": "It was within 1.5 GPa of VASP's in 19 films. It depends on the quench, and isn't a prediction of a deposited film's stress.", "gpa": -5.6}, "thermal_conductivity": {"method": "Calculated by the harmonic theory of Allen and Feldman, in r²SCAN+rVV10 without spin, by our plane-wave PAW DFT code. That relaxed the cell's atoms again at its volume, to 0.003 eV/Å, and found its force constants by perturbation theory, at 500 eV and the k-point (¼, ¼, ¼). They were interpolated to 4×4×4 wavevectors. The long-ranged forces of the Born charges are left out in this cell, where the filled and empty levels at that k-point, which may be a defect's, lie within 0.5 eV, and the levels there are smeared by 0.05 eV. A mode's diffusivity sums its couplings to the others by the heat flux, and we gave that sum's delta function a Gaussian's standard deviation of 1.3 meV, which is four spacings of the lower half of the modes. The modes have Bose–Einstein statistics, and the structure is frozen at every temperature. Anharmonicity, the long free paths of sound waves, any electrons' heat and a film's interfaces are left out.", "known_error": "It failed its check, and can read far too low. For 17 films of silicon nitride, silicon and carbon at room temperature, it gave a median 0.7 of the measured value, and 0.4 to 1.0 for eight in ten. It told them apart no better than one constant does. Hydrogenated silicon came out at a third of the measured value, and a bulk diamond-like carbon at under a tenth. Three carbon films read 0.8 to 1.5 at room temperature, and 0.4 to 0.9 at 100 K.", "cautions": ["Some of these results are doubtful; see the notes after them."], "at_300_k_w_per_m_k": 0.847, "along_x_y_and_z_at_300_k_w_per_m_k": [0.93, 0.78, 0.829], "by_temperature_w_per_m_k": {"100 K": 0.436, "150 K": 0.619, "200 K": 0.732, "250 K": 0.802, "300 K": 0.847, "400 K": 0.898, "500 K": 0.924, "600 K": 0.94}, "notes_on_the_results": {"cautions": ["In this cell, halving or doubling the Gaussian changes the value at 300 K by 10%.", "In this cell, halving or doubling the Gaussian changes the value at 100 K by 19%."]}}, "run_times": ["r²SCAN+rVV10 relaxation, perturbation theory and Allen–Feldman sums in our DFT code (100 atoms): 585 s on 16 vCPUs (AMD EPYC)."]}